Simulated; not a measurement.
{"formula": "Cs2Pt3US6", "space_group": "Fmmm", "property": "refractive index and optical absorption", "method": {"name": "r²SCAN+rVV10 by independent particles, moved to HSE06's gap, without excitons, local fields, phonons or spin–orbit coupling", "program": "dft", "known_error": "We have no test on magnets, and in our tests on 54 other crystals with direct gaps over 1.2 eV, it missed the refractive index measured below the gap by 3% on average."}, "notes": ["Spin–orbit coupling, which is left out, splits a partly filled f shell, and may change the gap and this spectrum markedly.", "The onsets share the error of HSE06's gap. We have no test on such magnets, and in our tests on four magnetic dioxides of actinides HSE06 missed the measured gap by 0.3 eV on average.", "Coordinates of k are in the reciprocal axes of the conventional cell.", "The remaining notes are on the crystal's structure and ground state.", "A partly filled 5f shell has several states in r²SCAN, and a calculation can end in one that is up to 0.1 eV per atom above the lowest, with another gap and another ranking of the magnetic orders.", "The ground state's moments on uranium are the spins alone, without the orbital moments that spin–orbit coupling brings. The real moments on uranium, and their order, may be quite different, or they may vanish.", "r²SCAN puts the filled 5f levels of uranium too high and the empty ones too low, so the real gap may be much wider than r²SCAN's.", "r²SCAN+rVV10 can choose the wrong magnetic order, or give one to a crystal that really has none."], "caution": "The crystal's structure or ground state is in some doubt; see the notes after the results.", "values": {"refractive_index_at_long_wavelengths": 2.45, "electronic_permittivity": 5.98, "refractive_index_at_589_nm": 2.66, "refractive_index_at_589_nm_by_polarisation": {"along a": 2.79, "along b": 2.39, "along c": 2.8}, "birefringence_at_long_wavelengths": 0.234, "birefringence_at_589_nm": 0.41, "abbe_number": null, "onset_of_direct_absorption_at_1_per_μm_eV": 2.19, "onset_above_band_gap_eV": 0.06, "onset_of_direct_absorption_at_10_per_μm_eV": 3.37, "direct_absorption_at_589_nm_per_μm": 0, "efficiency_of_an_ideal_solar_cell_0.5_μm_thick_by_direct_absorption_percent": 15.2}, "structure": {"cell": {"a": 9.792, "b": 14.949, "c": 17.028}, "sites": [["Cs", "8f", 0.25, 0.25, 0.25], ["Cs", "8h", 0, 0.1965, 0], ["Pt", "8g", 0.3287, 0, 0], ["Pt", "16n", 0.1641, 0, 0.1604], ["U", "8i", 0, 0, 0.3327], ["S", "16m", 0, 0.1058, 0.1996], ["S", "32p", 0.1927, 0.1073, 0.4002]], "relaxed_in": "r²SCAN+rVV10", "starting_structure": "a measured one from the Crystallography Open Database"}, "ground_state": {"method": "r²SCAN+rVV10", "program": "dft", "energy_above_hull_meV_per_atom": 0, "magnetic_order": "ferromagnetic", "kind_of_order_is_decided_in_this_method": false}, "notes_on_the_results": {"notes": ["Every transition is moved up by 1.69 eV, which makes the least direct gap 2.18 eV, as in HSE06. The band gap in HSE06 is 2.13 eV, and without a phonon or the flip of a spin nothing is absorbed between the two.", "The transition across r²SCAN+rVV10's least direct gap, at a point near k = (0.34, 0, 1), is forbidden or nearly so: its Kane energy 2|p|²/m is under 0.01 eV. The first transition at that point whose mean Kane energy is 1 eV or more lies 1.73 eV higher.", "Some polarisation reaches 1 per μm at 2.18 eV, and each has done so by 2.88 eV. But they don't all reach it at once until 3.20 eV. By axis, it is first reached at 2.19 eV along a, 2.87 eV along b and 2.18 eV along c.", "Up to 9 eV, the mean ε₂, smoothed, has peaks of 0.70 at 2.4 eV, 7.7 at 4.4 eV, 6.0 at 5.1 eV and 6.2 at 6.0 eV.", "The mean index rises by 0.1003 from 656 to 486 nm, for an Abbe number of 16.6, which doesn't count, since the crystal absorbs at or near those wavelengths.", "Sunlight (AM1.5G) offers 11.9 mA/cm² above the band gap of 2.13 eV, of which a film 500 nm thick on a mirror, with no reflection at its front, absorbs 9.0. With only the radiative loss of a perfect absorber with that gap, a film's efficiency would be 15.2%. That is as uncertain as the absorption near the edge.", "The shift exceeds the gap that it corrects, so the strength of the absorption near the edge is uncertain. Where that absorption is strong, the index is uncertain too, even at long wavelengths. In a magnet one shift for all transitions is crude, and those within an ion's own shell, which colour many such crystals, are missing. With uranium, spin–orbit coupling could lower the edge by anything from almost nothing to about 1.2 eV, depending on which states form it. If p, d or f levels of Pt and uranium form a band edge, spin–orbit coupling mixes them, which can brighten a weak or forbidden transition, though not one that parity forbids, and can shrink the spread between polarisations. r²SCAN+rVV10 misplaces the f levels of uranium, so the transitions from or to them are unreliable.", "The remaining notes are on the crystal's structure and ground state.", "The magnetic order is undecided, since the lowest states are too close to rank with confidence.", "The gap depends on the order: in r²SCAN+rVV10 and on the same k-points, another state, with opposed spins and no net moment, has a gap that is 0.18 eV wider."]}, "run_times": {"this_property": ["HSE06 single point with band energies, 2 runs (24 atoms, 3×3×3 k-mesh, bands at 5 k-points, spin-polarised): 8.6 to 9.5 min each on 32 vCPUs (AMD EPYC).", "PBEsol+U single point, 2 runs (24 atoms, 4 k-points, spin-polarised): 21 to 40 s each on 4 vCPUs (AMD EPYC).", "PBEsol+U search for the lowest filling of the orbitals (24 atoms, 4 k-points, spin-polarised, light settings): 2.3 min on 4 vCPUs (AMD EPYC).", "r²SCAN+rVV10 single point with independent-particle optics, 2 runs (24 atoms, 72 k-points, spin-polarised): 1.9 min (1 k-point for the optics, 85 empty bands) and 33 min (167 empty bands) on 16 vCPUs (AMD EPYC).", "Together these used 19 vCPU-hours."]}}